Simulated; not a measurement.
{"formula": "NaBH4", "space_group": "P4_2/nmc", "property": "the elastic constants, and the bulk, shear and Young's moduli", "method": {"name": "small strains, starting from the crystal as relaxed in r²SCAN+rVV10", "program": "our DFT code", "run_in": "r²SCAN+rVV10", "as_run": ["Our DFT code strained the relaxed crystal, in r²SCAN+rVV10."], "by_quantity": ["elastic constant C₁₁, elastic constant C₁₂, elastic constant C₁₃, elastic constant C₃₃, elastic constant C₄₄, elastic constant C₆₆: r²SCAN+rVV10; in the model cell's axes, which needn't be the real crystal's"], "in_general": "The cell is strained slightly along each independent direction, its atoms are relaxed, and the elastic constants are read from the stresses, in the ground state's own method and magnetic order. The moduli are Hill's means for a dense polycrystal at 0 K. They say how a perfect crystal gives at first, and nothing of when it yields or breaks. Our DFT code, VASP or ABINIT gives the forces and stresses, and our own scripts fit the constants to them. Outside our DFT code they also relax the atoms, and they correct VASP's stress for its cutoff.", "caveats": ["At room temperature it is cubic, with its BH₄ ions oriented at random. This is the ordered tetragonal form that it takes when cold."]}, "notes": ["Our DFT code strained the relaxed crystal, in r²SCAN+rVV10."], "values": {"bulk_modulus_in_GPa": 24, "shear_modulus_in_GPa": 13, "Young's_modulus_in_GPa": 34}, "structure": {"origin_choice": 2, "cell": {"a": 4.26, "c": 5.766}, "sites": [["Na", "2a", 0.75, 0.25, 0.75], ["B", "2b", 0.75, 0.25, 0.25], ["H", "8g", 0.25, 0.5155, 0.6287]], "relaxed_in": "r²SCAN+rVV10", "starting_structure": "a calculated one from the Materials Project"}, "notes_on_the_results": {"notes": ["Elastic constants in GPa (atoms relaxed under strains of about 1%, x along a and y in the plane of a and b): C₁₁ = 48.2, C₁₂ = 9.1, C₁₃ = 12.0, C₃₃ = 53.8, C₄₄ = 10.1, C₆₆ = 10.8.", "A polycrystal, by Hill's mean: bulk modulus 24.0 GPa, shear modulus 13.3 GPa, Young's modulus 33.7 GPa, Poisson's ratio 0.27."]}, "run_times": {"this_calculation": ["Our DFT code, r²SCAN+rVV10 relaxation in a fixed cell for the elastic constants, 5 runs (12 atoms, 245 k-points): from 5 s (3 steps) to 9 s (5 steps) on 16 vCPUs, summing to 34 s."]}}